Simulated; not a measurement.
{"formula": "Pd(IO3)2", "space_group": "Pbca", "property": "the band gap in the modified Becke–Johnson potential, a semilocal stand-in for a hybrid", "method": {"name": "the mBJ potential, starting from the crystal as relaxed in r²SCAN+rVV10", "program": "VASP 6.6.1", "run_in": "mBJ", "in_general": "Tran and Blaha's potential (2009) is made for gaps. It is self-consistent on the ground state's structure and magnetic order, without spin–orbit coupling. In our tests against measured gaps, it erred by 0.2 eV without bias for 29 common s–p semiconductors, where r²SCAN was 0.55 too low. mBJ averaged 0.7 too low for wide-gap insulators, 0.4 for empty d shells and 1.3 for copper(I). Open d shells can be far off. VASP gives the potential and its levels, and our own scripts find the band edges.", "caveats": ["The authors of mBJ fitted its two parameters to the measured band gaps of 23 solids, and this crystal may have been among them."]}, "structure": {"cell": {"a": 5.858, "b": 5.947, "c": 14.876}, "sites": [["Pd", "4a", 0, 0, 0], ["I", "8c", 0.0355, 0.076, 0.3482], ["O", "8c", 0.1178, 0.6764, 0.6054], ["O", "8c", 0.1849, -0.0138, 0.4495], ["O", "8c", 0.2429, 0.7216, 0.2853]], "relaxed_in": "r²SCAN+rVV10", "starting_structure": "a measured one from the Crystallography Open Database"}, "values": {"band_gap_in_mBJ_in_eV": 1.75, "excess_of_the_least_direct_gap_over_the_band_gap_in_mBJ_in_eV": 0.05}, "notes_on_the_results": {"notes": ["Band gap in mBJ, by VASP, on the structure that r²SCAN+rVV10 gave: 1.75 eV, indirect, from a point near k = (0.43, 0.43, 0.08) to a point near k = (0, 0.2, 0). The least direct gap is 1.79 eV, at a point near k = (0.11, 0.3, 0.08). Here k is in the reciprocal axes of the conventional cell.", "The potential's strength c, which follows from the cell's mean of |∇ρ|/ρ, is 1.41. Becke and Johnson's own potential has c = 1.", "Band gap in r²SCAN+rVV10 itself, by our DFT code in the ground state: 1.37 eV, indirect, from the zone-boundary point k = (0.5, 0.5, 0.5) to a point near k = (0, 0.25, 0)."]}, "run_times": {"this_calculation": ["VASP, mBJ ground state and band-edge search (36 atoms, 18 k-points): 17 min on 16 vCPUs (Intel Xeon)."]}}